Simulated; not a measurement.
{"formula": "CaZn2Sn2", "space_group": "C2/m", "property": "electric field gradients and quadrupole couplings", "method": {"name": "r²SCAN", "program": "dft", "known_error": "In our tests on 74 crystals, 83 quadrupole couplings of various elements lay typically 10% from the measured ones, and within 25% four times in five, though small ones can be far off."}, "notes": ["The gradients are for atoms at rest. Vzz is the tensor's principal value of largest size. A coupling is the size of eQVzz/h, for the isotope's tabulated quadrupole moment Q (Stone, IAEA, INDC(NDS)-0833, 2021).", "Spin–orbit coupling is left out, which can move the gradients at and beside Sn. In our tests it moved some heavy elements' by next to nothing, and Bi's in Bi₂Se₃ by over half.", "The remaining notes are on the crystal's structure and ground state.", "r²SCAN puts grey tin, the reference for Sn, about 0.1 eV per atom too far below white tin, the metal (against the real difference in Mehl et al., arXiv:2010.07168). So a metal's formation energy can be about 0.1 eV too high for each Sn atom, as our fit to measured intermetallics also finds, with a wide scatter. That changes its energy above the hull only where elemental Sn is a competing phase."], "caution": "Some of these results are doubtful; see the notes after them.", "values": {"sites": {"Ca": {"Vzz_1e21_V_per_m2": 0.33, "asymmetry": 0.21, "isotope": "43Ca", "quadrupole_coupling_size_MHz": 0.322, "highest_NQR_line_MHz": 0.069}, "Zn": {"Vzz_1e21_V_per_m2": -2.33, "asymmetry": 0.92, "Vzz_axis": "along b (towards a neighbouring Zn)", "isotope": "67Zn", "quadrupole_coupling_size_MHz": 6.87, "highest_NQR_line_MHz": 1.84}, "Sn": {"Vzz_1e21_V_per_m2": 10.8, "asymmetry": 0.68}}}, "structure": {"cell": {"a": 6.529, "b": 6.421, "c": 6.374, "beta": 118.55}, "sites": [["Ca", "2a", 0, 0, 0], ["Zn", "4h", 0, 0.197, 0.5], ["Sn", "4i", 0.4271, 0, 0.7475]], "relaxed_in": "r²SCAN", "starting_structure": "a calculated one from the Alexandria database"}, "ground_state": {"method": "r²SCAN", "program": "dft", "energy_above_hull_meV_per_atom": 58, "magnetic_order": "none"}, "notes_on_the_results": {"notes": ["At Ca and Sn, a coarser mesh of k-points may change the gradient by up to a quarter, or by 0.04 × 10²¹ V/m² where it is small.", "Where the asymmetry is near 1, Vzz's sign and axis say little."]}, "run_times": {"this_property": ["r²SCAN single point with electric field gradients, 2 runs (5 atoms): 11 s (1,734 k-points) and 21 s (3,872 k-points) on 16 vCPUs (AMD EPYC)."]}}